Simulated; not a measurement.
{"step": "HCO* → CO* + H*", "face": "CoSi₂(111)", "about": "Part of a network of reactions for the thermal atomic layer deposition of CoSi2 on itself. The slab was cut from the crystal at rev-vdW-DF2's lattice (a = 5.349 Å), and is 10.7 Å thick, with its lowest 50% of atoms held and Si outermost. In rev-vdW-DF2 it had the lowest surface energy of 18 endings of 9 low-index faces that aren't polar, each in its smallest cell, at chemical potentials midway between those of the film's equilibria with its two neighbouring solids. In rev-vdW-DF2's tests of this slab with Cl, CO and an adatom, a finer k-mesh than the energies' moved an energy of adsorption by up to 0.02 eV (1.6%), a wider cell (where the site was the same) by 0.01 eV (1.2%), and more held layers by 0.09 eV (7.5%), where the percentages are of those energies' mean size.", "method": "Plane-wave PAW DFT in our DFT code. rev-vdW-DF2 made the structures and vibrations, from starts that learned potentials proposed, and r²SCAN+rVV10, optB88-vdW and RPBE are single points on those structures. optB88-vdW is close kin to rev-vdW-DF2, so their agreement shows little, and RPBE has no dispersion, so it binds large fragments too weakly. A star marks what is adsorbed. Each fragment is alone in its cell on a clean face, where a film that grows is crowded and rough. Energies are electronic, with no zero-point energy unless they say so. The slab is Co36Si72, with its lowest 54 atoms held, in a cell of 1.12 nm² by 27.5 Å, with a dipole correction. Its k-mesh is 2×2 shifted for structures and 3×3 shifted for energies, which are extrapolated from a Gaussian smearing of 0.2 eV. Each energy had a search for lower electronic states. rev-vdW-DF2's also tested for a magnet, and the other methods have spin only where it found one. Wavenumbers are with the slab held still, so by the reduced mass the stretch of a bond to one of its atoms is too low, by up to about half where that atom is much the lighter. Reactants and products are each at their lowest found, and apart, from runs that aren't among those timed here. Atoms count as bonded within 1.22 times the sum of their covalent radii plus 0.1 Å, and hollows of different stacking aren't told apart.", "search": "The learned potential PET-MAD began 18 scans and 40 guesses with the bonds half made, and refined the lowest, which it also tried at 24 other places. Another learned potential climbed from 32 copies of the lowest tops. DFT tried 2 of the lowest paths, and a lower one may exist. Moves between sites and conformers are taken to be faster than the step. One calculator jumped between all these structures, which is the likely cause of any warning on its trajectory's energy.", "known_errors": ["Against 15 barriers of small molecules on Ru, Rh, Ir and NiAl, derived from measurements (three are those of functionals that match molecular beams, one of them RPBE), the mean absolute error was 0.41 eV (46% of the mean size) in rev-vdW-DF2, 0.50 (55%) in r²SCAN+rVV10, 0.35 (39%) in optB88-vdW and 0.16 (18%) in RPBE. On average rev-vdW-DF2 put the 7 from the gas 0.56 eV (77%) too low, the 5 splittings on the surface 0.29 eV (31%) too low and the 3 recombinations 0.28 eV (22%) too high. In rev-vdW-DF2, 29 differences between them of over 0.2 eV (0.87 on average) were 58% off, and 86% had the right sign. So rev-vdW-DF2 missed our pass mark (0.2 eV and 25%, with differences under 50% off and 85% right in sign). RPBE met it. Trends between faces are barely tested. No measured case had a halogen, a precursor or a large ligand, or was on Mo or a silicide.", "A random 162 steps were searched again on PET-MAD alone, about three times as hard and from another seed. In rev-vdW-DF2 its top was over 0.1 eV lower (about 14% of a typical barrier) in 24, and that much higher in 11. Only 10 of the lower ones were converged saddles that lead to the products, and those were at most 0.5 eV lower.", "As a test of the program alone, VASP made r²SCAN+rVV10 single points on the same structures for 1099 steps of smaller fragments without spin. Its barriers differed from our DFT code's by a mean 0.004 eV (0.6% of their mean size), and by at most 0.03."], "outcome": "The top is a saddle that was converged on DFT's forces, with a negative curvature along its mode. DFT relaxations from its two sides gave the structures before and after it. Those could stop at 0.05 eV/Å, so either may be a shelf and no true minimum.", "top_above_the_reactants_eV": {"rev-vdW-DF2": 1.01, "r²SCAN+rVV10": 1.12, "optB88-vdW": 1.02, "RPBE": 0.91, "range": "0.21 eV, 21% of their mean size (0.11 eV without RPBE)"}, "reaction_energy_eV": {"rev-vdW-DF2": -0.56, "r²SCAN+rVV10": -0.67, "optB88-vdW": -0.53, "RPBE": -0.71, "range": "0.18 eV, 29% of their mean size (0.14 eV without RPBE)", "signs": "agree"}, "rates": {"about": "By transition-state theory, at kT/h over the highest in free energy of the top and the two sides, with no tunnelling, diffusion or count of equivalent paths. Where two fragments meet, a constant is per site, and is to be multiplied by both coverages. The adsorbate's atoms vibrate harmonically on a rigid slab, with imaginary modes and those under 50 cm⁻¹ raised to that, which understates the entropy of what is loosely bound.", "°C": [200, 300, 400], "forward": {"rev-vdW-DF2_zero_point_change_to_the_top_eV": -0.13, "rev-vdW-DF2_prefactor_over_the_top_at_300_°C_per_s": "5.1e+13", "log10_rate_constant_per_s": {"rev-vdW-DF2": [4.2, 5.9, 7.1], "r²SCAN+rVV10": [3.0, 5.0, 6.3], "optB88-vdW": [4.1, 5.8, 7.1], "RPBE": [5.3, 6.8, 7.9], "range": [2.3, 1.8, 1.6], "range_without_RPBE": [1.2, 0.9, 0.8]}}, "backward": {"rev-vdW-DF2_zero_point_change_to_the_top_eV": -0.02, "rev-vdW-DF2_prefactor_over_the_top_at_300_°C_per_s": "9.6e+12", "log10_rate_constant_per_s": {"rev-vdW-DF2": [-3.5, -0.6, 1.4], "r²SCAN+rVV10": [-5.9, -2.6, -0.2], "optB88-vdW": [-3.4, -0.5, 1.5], "RPBE": [-4.1, -1.1, 1.0], "range": [2.5, 2.1, 1.7], "range_without_RPBE": [2.5, 2.1, 1.7]}}}, "in_rev-vdW-DF2": {"apart": {"HCO*": "C to 1 Co and 1 Si; O to 1 Si", "CO*": "C to 1 Co", "H*": "H to 1 Co and 1 Si"}, "along_the_path": {"before": {"eV_against_the_top_on_the_structures_mesh": -1.01, "parting_C1–H2_Å": 1.11, "bonded": "C to 1 Co and 1 Si; O to 1 Si"}, "top": {"eV_against_the_top_on_the_structures_mesh": 0.0, "parting_C1–H2_Å": 1.25, "bonded": "C to 1 Co and 1 Si; H to 1 Si"}, "after": {"eV_against_the_top_on_the_structures_mesh": -1.28, "parting_C1–H2_Å": 2.66, "bonded": "C to 1 Co; H to 1 Si"}}, "at_the_top": {"bonds_to_the_slab_Å": {"C1–Co(s)": [1.89], "C1–Si(s)": [2.4], "H2–Si(s)": [1.88]}, "own_bonds_Å": {"C1–H2": 1.25, "C1–O3": 1.21}, "bader_charge_e": -0.49, "bader_charges_e": {"C1": 0.69, "H2": -0.11, "O3": -1.06}, "work_function_eV": {"clean": 5.15, "with_it": 5.35}, "d_band_centre_of_the_bonded_atoms_when_clean_eV": -1.26, "largest_move_of_a_slab_atom_Å": 0.18, "wavenumbers_cm-1": "467i 52 104 293 379 642 1170 1562 1687", "structure_Å": "C1 0.00 0.00 1.36; H2 1.22 -0.15 1.63; O3 -0.69 -0.16 2.34; Co(s) -0.27 0.22 -0.50; Si(s) 1.74 -0.92 0.00"}}, "run_times": ["a search for a fragment's poses with the learned potential PET-MAD (111 atoms): 509 s on 16 vCPUs (AMD EPYC).", "a search for a step's saddles with the learned potential PET-MAD (111 atoms): 2,404 s on 16 vCPUs (AMD EPYC).", "rev-vdW-DF2 search for a saddle and its ends in our DFT code, with the learned potential PET-MAD choosing the steps (111 atoms): 781 s on 16 vCPUs (AMD EPYC).", "rev-vdW-DF2 relaxation of a slab in our DFT code (108 atoms): 32 s on 16 vCPUs (AMD EPYC).", "rev-vdW-DF2 single point on a slab in our DFT code, with a search for lower electronic states, 3 runs (108 to 111 atoms): 19 to 435 s each on 16 vCPUs (AMD EPYC).", "r²SCAN+rVV10 single point on a slab in our DFT code, with a search for lower electronic states, 2 runs (108 to 111 atoms): 115 to 219 s each on 16 vCPUs (AMD EPYC).", "optB88-vdW single point on a slab in our DFT code, with a search for lower electronic states, 2 runs (108 to 111 atoms): 45 to 69 s each on 16 vCPUs (AMD EPYC).", "RPBE single point on a slab in our DFT code, with a search for lower electronic states, 2 runs (108 to 111 atoms): 34 to 50 s each on 16 vCPUs (AMD EPYC).", "searches for saddles and their ends with a learned potential, and not DFT (111 atoms): 7 s on one shared H100.", "rev-vdW-DF2 force constants of an adsorbate by finite differences in our DFT code (111 atoms): 454 s on 16 vCPUs (AMD EPYC)."]}